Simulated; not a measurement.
{"formula": "MnZrSnO6", "space_group": "P4_2nm", "property": "altermagnetism and spin splitting", "method": {"name": "r²SCAN+U (U = 1.7 eV on Mn)", "program": "dft", "known_error": "Its classing of a given order agreed with a second analysis for all 137 antiferromagnets in our tests, so it is as sure as the calculated order and structure."}, "notes": ["The values leave out spin–orbit coupling.", "The remaining notes are on the crystal's structure and ground state.", "In our tests on oxides, the gap in r²SCAN with a U missed measured ones by 0.5 eV on average, and was about as often too wide as too narrow.", "r²SCAN+U can choose the wrong magnetic order, or give one to a crystal that really has none."], "values": {"is_altermagnet": false, "largest_spin_moment_within_a_sphere_μB": 2.65, "best_other_order_less_best_altermagnet_meV_per_magnetic_atom": -5.9}, "structure": {"cell": {"a": 4.69, "c": 9.326}, "sites": [["Mn", "2a", 0, 0, 0], ["Zr", "2a", 0, 0, 0.3327], ["Sn", "2a", 0, 0, 0.6655], ["O", "4c", 0.1855, 0.1855, 0.8429], ["O", "4c", 0.1898, 0.1898, 0.155], ["O", "4c", 0.2102, 0.2102, 0.5006]], "relaxed_in": "r²SCAN+U (U = 1.7 eV on Mn)", "starting_structure": "a calculated one from the Alexandria database"}, "ground_state": {"method": "r²SCAN+U", "program": "dft", "energy_above_hull_meV_per_atom": 84, "magnetic_order": "antiferromagnetic"}, "notes_on_the_results": {"notes": ["In the calculated order, spins are opposed in all of the Mn–Mn pairs at 4.69 Å and in half at 5.72 Å. The real crystal's pattern can be another.", "It isn't an altermagnet, since a translation takes one spin's atoms to the other's, which makes the two spins' bands the same at every k-point. Of the orders that were searched, the best altermagnet lies 5.9 meV per Mn higher. That compares the best order of each sort on the structure and k-points of the search's rougher runs, and so leaves out what each gains by relaxing."]}}